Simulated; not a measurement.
{"formula": "MgCr2O4", "space_group": "Cmcm", "property": "surface energy and band edges", "of": {"face": "(0 0 1)", "terminations": ["MgO, with O at 1.32 Å beneath it as cut", "O, with Cr at 0.41 Å beneath it as cut"]}, "method": {"name": "r²SCAN+U (U = 1 eV on Cr) on a slab, with HSE06 for the band edges that are marked so", "program": "dft", "known_error": "Magnets with a gap are untested, and on ten faces of other crystals ionisation energies were on average 0.8 eV too low in r²SCAN and 0.4 eV off in HSE06, and up to 1.7 and 1.1 too low. No slab in those tests had a U."}, "notes": ["The slab was started in the crystal's magnetic order, and no other was tried at the face.", "The band edges are the crystal's own, and leave out the face's states in the gap, which either side may hold.", "The moments are sizes, for each element's outermost atoms, however deep those lie. Each is within a sphere whose radius is about 0.4 of its atom's shortest bond, so a change in that bond at the face changes the value by that alone.", "The cut breaks 14.8 Mg–O (2.22 to 2.24 Å) and 7.4 Cr–O (1.95 Å) bonds per nm², besides 7.4 Mg–O (2.65 Å) contacts, for the two new faces together.", "The slab's two sides differ, so its energy and stress are their means, and any pair of numbers is in the order of the terminations.", "With a U, the d or f electrons at a face may have several states, and no other was sought.", "The slab is bare and stoichiometric. A learned potential (PET-OMat) chose its cut and starting positions, from which r²SCAN+U relaxed it, with its middle held. A reconstruction may have been missed.", "The remaining notes are on the crystal's structure and ground state.", "A real form can lie above another if it is made at high pressure or temperature. DFT can also misrank two forms, as r²SCAN puts rutile above anatase, and hcp Co above bcc.", "In our tests on oxides, the gap in r²SCAN with a U missed measured ones by 0.5 eV on average, and was about as often too wide as too narrow.", "r²SCAN+U can choose the wrong magnetic order, or give one to a crystal that really has none."], "caution": "The crystal's structure or ground state is in some doubt; see the notes after the results.", "values": {"mean_surface_energy_J_per_m2": 1.62, "ionisation_energy_eV": [6.01, 5.86], "electron_affinity_eV": [3.12, 2.96], "ionisation_energy_hse06_eV": [7.04, 6.79], "electron_affinity_hse06_eV": [2.62, 2.37], "filled_surface_states_above_valence_top_eV": 0.59, "empty_surface_states_below_conduction_bottom_eV": 0.24, "mean_tensile_surface_stress_averaged_over_directions_N_per_m": -1.9, "outer_atoms_move_out_from_slab_middle_A": [{"Mg": -0.37, "O": -0.06}, {"O": -0.05}], "moment_within_spheres_of_topmost_atoms_μB": [{"Cr": 2.27}, {"Cr": 2.31}], "their_moment_within_spheres_in_the_crystal_μB": [{"Cr": 2.38}, {"Cr": 2.38}]}, "structure": {"cell": {"a": 2.839, "b": 9.535, "c": 9.691}, "sites": [["Mg", "4c", 0, 0.1121, 0.25], ["Cr", "8f", 0, 0.367, 0.0719], ["O", "4a", 0, 0, 0], ["O", "4c", 0, 0.4617, 0.25], ["O", "8f", 0, 0.2718, 0.6142]], "relaxed_in": "r²SCAN+U (U = 1 eV on Cr)", "starting_structure": "a calculated one from the Materials Project", "slab": {"atoms": 84, "thickness_A": 29.1, "surface_cell": {"a": 4.98, "b": 5.68, "gamma": 73.3}}}, "ground_state": {"method": "r²SCAN+U", "program": "dft", "energy_above_hull_meV_per_atom": 97, "magnetic_order": "antiferromagnetic"}, "notes_on_the_results": {"notes": ["The remaining notes are on the crystal's structure and ground state.", "The crystal lies 97 meV per atom above another structure of this formula, a measured one (COD 1543900) in space group Fd-3m.", "In rougher runs, whose k-points may differ, another magnetic order lies only 1.0 meV per Cr below the one that is given, and has a gap in r²SCAN+U that is about 0.4 eV narrower."]}, "run_times": {"this_property": ["The learned potential PET-OMat, first guess at the structure, which DFT may not use (28 atoms): 11 s on 4 vCPUs (AMD EPYC).", "The learned potential PET-OMat, screening and relaxations of candidate slabs, 5 runs: from 14 s (at most 96 atoms) to 6.7 min (at most 200 atoms, 6 faces) on 16 vCPUs (AMD EPYC), summing to 14 min.", "r²SCAN+U relaxation in a fixed cell, 8 runs (spin-polarised, cell with vacuum): from 44 s (56 atoms, 12 k-points, 5 steps) to 5.1 min (224 atoms, 3 k-points, 7 steps) on 16 vCPUs (AMD EPYC), summing to 21 min.", "r²SCAN+U single point, 15 runs (spin-polarised): from 8 s (28 atoms, 48 k-points) to 4.2 min (224 atoms, 4 k-points, cell with vacuum) on 16 vCPUs (AMD EPYC), summing to 21 min.", "r²SCAN+U single point with band energies, 5 runs (spin-polarised): from 8 s (28 atoms, 40 k-points, bands at 1 k-point) to 10 min (224 atoms, 4 k-points, bands at 11 k-points, cell with vacuum) on 16 vCPUs (AMD EPYC), summing to 26 min.", "HSE06 single point with band energies (28 atoms, 40 k-points, bands at 6 k-points, spin-polarised): 68 s on 16 vCPUs (AMD EPYC).", "HSE06 single point, 3 runs (spin-polarised, cell with vacuum): from 3.0 min (56 atoms, 9 k-points) to 8.2 min (140 atoms, 2 k-points) on 16 vCPUs (AMD EPYC), summing to 15 min.", "Together these used 26 vCPU-hours.", "These runs were for 4 cuts of its faces together."]}}